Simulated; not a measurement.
{"material": "amorphous Al₀.₈Mg₀.₂O₁.₄ on GaN", "family": "amorphous insulators on GaN and silicon carbide", "design": {"channel": "GaN", "host": "Al", "guest": "Mg", "share": 0.2, "nitrogen": 0}, "what": "one periodic stack of amorphous Al₀.₈Mg₀.₂O₁.₄ and GaN(0001), with two interfaces", "formula": "Al44Ga120Mg11H18N120O86", "method": "Quenched from the melt with the learned potential PET-MAD, and partly relaxed in r²SCAN with the channel's inner planes held. The barriers use this stack's line-up, HSE06 edges for the channel, and dielectric-dependent PBE0 edges for the vibrating glass. The channel is two mirrored halves, whose backs are capped with hydrogen and face each other across a gap.", "check_against_measurements": {"summary": "Barriers for holes were compared with 18 photoemission values from three groups, mostly of simple oxides on GaN. A change of insulator within one group's values was 0.63 eV off, against 1.03 eV for predicting no change, but among the metal oxides alone it was hardly better than predicting no change. Barriers for electrons failed the same check (1.6 eV off, no better than no change), and oxynitrides, the interface's own dipole and the other properties are unchecked.", "properties": {"barrier for holes": {"bar": "missed, with an error in a change of 0.63 eV, where 0.5 was allowed and predicting no change gives 1.03", "least_change_taken_as_resolved": "0.65 eV"}}, "failed": {"barrier for electrons": "an error in a change of 1.63 eV, against a bar of 0.50 and 1.60 for predicting no change"}}, "known_limit": "Against 12 measured cases on GaN and SiC, ten of this method's conduction edges were within about 0.8 eV, as often high as low. MgO's was about 3 eV too low, and that of an oxide of Al and Ti 1.5 eV too high. So a change in the barrier for electrons between insulators was no better than predicting none.", "caveats": ["By our own rule, a cell is partly crystallised if its cations' strongest Bragg peak is over half a perfect crystal's. Glassy ones have 0.15 to 0.4 of it, and some lie between.", "The hybrid's gaps of these glasses can miss those of real films by about 2 eV either way. Silica's is 9.9 eV against a measured 8.9 (Afanas'ev and Stesmans, 2000), and MgO's barriers on GaN are 2.3 eV for holes and 0.1 for electrons, against a measured 1.2 and 2.8 (Supardan and colleagues, 2019)."], "against_photoemission": "This very pair wasn't compared. In the check's Al₂O₃ on GaN, the insulator's conduction edge over the channel's valence edge is 0.13 eV above the median of 3 series of measurements (whose values span 0.8 eV), and the barrier for holes is within 0.1 eV of the median of 2 series of measurements (whose values span 0.8 eV). This design may miss by another amount.", "quench_ps": 13.8, "partly_crystallised": false, "strongest_bragg_peak_of_the_cations": 0.249, "barriers_ev": {"electrons": 2.386, "holes": 1.442}, "r2scan_gap_at_one_k_point_ev": 1.842, "largest_force_left_ev_angstrom": 0.023, "structure_from_learned_potential": {"lattice_angstrom": [[9.567, 5.524, 0.0], [-9.567, 5.524, 0.0], [0.0, 0.0, 46.802]], "sites_fractional": [["Ga", 0.9895, 0.4941, 0.5987], ["Ga", 0.1607, 0.8273, 0.5973], ["Ga", 0.9917, 0.9949, 0.5985], ["Ga", 0.1623, 0.3261, 0.5987], ["Ga", 0.3215, 0.6585, 0.5994], ["Ga", 0.3195, 0.1587, 0.6001], ["Ga", 0.4961, 0.5009, 0.5978], ["Ga", 0.6652, 0.8332, 0.5992], ["Ga", 0.4896, 0.9962, 0.5991], ["Ga", 0.6573, 0.3247, 0.5976], ["Ga", 0.8247, 0.6575, 0.5977], ["Ga", 0.8214, 0.1591, 0.5998], ["N", 0.1576, 0.6586, 0.5847], ["N", 0.3266, 0.9976, 0.5848], ["N", 0.1585, 0.1606, 0.5846], ["N", 0.3266, 0.4951, 0.585], ["N", 0.4925, 0.8283, 0.5879], ["N", 0.49, 0.328, 0.5874], ["N", 0.6624, 0.6657, 0.5847], ["N", 0.8274, 0.9987, 0.5848], ["N", 0.6578, 0.1594, 0.5849], ["N", 0.8235, 0.4917, 0.5842], ["N", 0.992, 0.8269, 0.5862], ["N", 0.9929, 0.3264, 0.5877], ["Ga", 0.166, 0.6656, 0.5435], ["Ga", 0.333, 0.0004, 0.5436], ["Ga", 0.1661, 0.166, 0.5435], ["Ga", 0.3322, 0.4993, 0.5436], ["Ga", 0.4992, 0.8327, 0.5446], ["Ga", 0.4983, 0.3324, 0.5443], ["Ga", 0.6664, 0.667, 0.5434], ["Ga", 0.8327, 0.0002, 0.5437], ["Ga", 0.666, 0.1656, 0.5436], ["Ga", 0.8327, 0.4992, 0.5432], ["Ga", 0.999, 0.8329, 0.5439], ["Ga", 0.9991, 0.3322, 0.5445], ["N", 0.0, 0.5, 0.5303], ["N", 0.1667, 0.8333, 0.5303], ["N", 0.0, 0.0, 0.5303], ["N", 0.1667, 0.3333, 0.5303], ["N", 0.3333, 0.6667, 0.5303], ["N", 0.3333, 0.1667, 0.5303], ["N", 0.5, 0.5, 0.5303], ["N", 0.6667, 0.8333, 0.5303], ["N", 0.5, 0.0, 0.5303], ["N", 0.6667, 0.3333, 0.5303], ["N", 0.8333, 0.6667, 0.5303], ["N", 0.8333, 0.1667, 0.5303], ["Ga", 0.0, 0.5, 0.4885], ["Ga", 0.1667, 0.8333, 0.4885], ["Ga", 0.0, 0.0, 0.4885], ["Ga", 0.1667, 0.3333, 0.4885], ["Ga", 0.3333, 0.6667, 0.4885], ["Ga", 0.3333, 0.1667, 0.4885], ["Ga", 0.5, 0.5, 0.4885], ["Ga", 0.6667, 0.8333, 0.4885], ["Ga", 0.5, 0.0, 0.4885], ["Ga", 0.6667, 0.3333, 0.4885], ["Ga", 0.8333, 0.6667, 0.4885], ["Ga", 0.8333, 0.1667, 0.4885], ["N", 0.1667, 0.6667, 0.4748], ["N", 0.3333, 1.0, 0.4748], ["N", 0.1667, 0.1667, 0.4748], ["N", 0.3333, 0.5, 0.4748], ["N", 0.5, 0.8333, 0.4748], ["N", 0.5, 0.3333, 0.4748], ["N", 0.6667, 0.6667, 0.4748], ["N", 0.8333, 1.0, 0.4748], ["N", 0.6667, 0.1667, 0.4748], ["N", 0.8333, 0.5, 0.4748], ["N", 0.0, 0.8333, 0.4748], ["N", 1.0, 0.3333, 0.4748], ["Ga", 0.1667, 0.6667, 0.433], ["Ga", 0.3333, 1.0, 0.433], ["Ga", 0.1667, 0.1667, 0.433], ["Ga", 0.3333, 0.5, 0.433], ["Ga", 0.5, 0.8333, 0.433], ["Ga", 0.5, 0.3333, 0.433], ["Ga", 0.6667, 0.6667, 0.433], ["Ga", 0.8333, 1.0, 0.433], ["Ga", 0.6667, 0.1667, 0.433], ["Ga", 0.8333, 0.5, 0.433], ["Ga", 0.0, 0.8333, 0.433], ["Ga", 1.0, 0.3333, 0.433], ["N", 0.0, 0.5, 0.4193], ["N", 0.1667, 0.8333, 0.4193], ["N", 0.0, 0.0, 0.4193], ["N", 0.1667, 0.3333, 0.4193], ["N", 0.3333, 0.6667, 0.4193], ["N", 0.3333, 0.1667, 0.4193], ["N", 0.5, 0.5, 0.4193], ["N", 0.6667, 0.8333, 0.4193], ["N", 0.5, 0.0, 0.4193], ["N", 0.6667, 0.3333, 0.4193], ["N", 0.8333, 0.6667, 0.4193], ["N", 0.8333, 0.1667, 0.4193], ["Ga", 0.0, 0.5, 0.3775], ["Ga", 0.1667, 0.8333, 0.3775], ["Ga", 0.0, 0.0, 0.3775], ["Ga", 0.1667, 0.3333, 0.3775], ["Ga", 0.3333, 0.6667, 0.3775], ["Ga", 0.3333, 0.1667, 0.3775], ["Ga", 0.5, 0.5, 0.3775], ["Ga", 0.6667, 0.8333, 0.3775], ["Ga", 0.5, 0.0, 0.3775], ["Ga", 0.6667, 0.3333, 0.3775], ["Ga", 0.8333, 0.6667, 0.3775], ["Ga", 0.8333, 0.1667, 0.3775], ["N", 0.1667, 0.6667, 0.3638], ["N", 0.3333, 1.0, 0.3638], ["N", 0.1667, 0.1667, 0.3638], ["N", 0.3333, 0.5, 0.3638], ["N", 0.5, 0.8333, 0.3638], ["N", 0.5, 0.3333, 0.3638], ["N", 0.6667, 0.6667, 0.3638], ["N", 0.8333, 1.0, 0.3638], ["N", 0.6667, 0.1667, 0.3638], ["N", 0.8333, 0.5, 0.3638], ["N", 0.0, 0.8333, 0.3638], ["N", 1.0, 0.3333, 0.3638], ["H", 0.3333, 1.0, 0.3421], ["H", 0.1667, 0.1667, 0.3421], ["H", 0.3333, 0.5, 0.3421], ["H", 0.5, 0.8333, 0.3421], ["H", 0.6667, 0.6667, 0.3421], ["H", 0.6667, 0.1667, 0.3421], ["H", 0.8333, 0.5, 0.3421], ["H", 0.0, 0.8333, 0.3421], ["H", 1.0, 0.3333, 0.3421], ["Ga", 0.0101, 0.5066, 0.0018], ["Ga", 0.1754, 0.8394, 0.0001], ["Ga", 0.0142, 0.0072, 0.9985], ["Ga", 0.1806, 0.3417, 0.0014], ["Ga", 0.3441, 0.6722, 0.9993], ["Ga", 0.3463, 0.1699, 0.998], ["Ga", 0.5076, 0.5038, 0.9975], ["Ga", 0.6763, 0.8353, 0.9997], ["Ga", 0.5105, 0.0002, 0.9996], ["Ga", 0.68, 0.3369, 0.9992], ["Ga", 0.8395, 0.6708, 0.0015], ["Ga", 0.847, 0.171, 0.0016], ["N", 0.1768, 0.6726, 0.0134], ["N", 0.3437, 0.0021, 0.0135], ["N", 0.1797, 0.1721, 0.0136], ["N", 0.3458, 0.5075, 0.0139], ["N", 0.5106, 0.8362, 0.014], ["N", 0.5118, 0.3388, 0.0119], ["N", 0.6724, 0.6682, 0.0136], ["N", 0.8437, 0.002, 0.0128], ["N", 0.6764, 0.1686, 0.0136], ["N", 0.841, 0.5043, 0.0141], ["N", 0.0066, 0.8388, 0.0138], ["N", 0.0114, 0.341, 0.0148], ["Ga", 0.1685, 0.6679, 0.0554], ["Ga", 0.3348, 0.0006, 0.0551], ["Ga", 0.1685, 0.1669, 0.0551], ["Ga", 0.3356, 0.5014, 0.0553], ["Ga", 0.5013, 0.8338, 0.0554], ["Ga", 0.5012, 0.3342, 0.0543], ["Ga", 0.6664, 0.6664, 0.0553], ["Ga", 0.8347, 0.9997, 0.0551], ["Ga", 0.6674, 0.1667, 0.0553], ["Ga", 0.8337, 0.5001, 0.0558], ["Ga", 0.001, 0.8347, 0.0554], ["Ga", 0.0016, 0.3345, 0.0561], ["N", 0.0, 0.5, 0.0692], ["N", 0.1667, 0.8333, 0.0692], ["N", 0.0, 0.0, 0.0692], ["N", 0.1667, 0.3333, 0.0692], ["N", 0.3333, 0.6667, 0.0692], ["N", 0.3333, 0.1667, 0.0692], ["N", 0.5, 0.5, 0.0692], ["N", 0.6667, 0.8333, 0.0692], ["N", 0.5, 0.0, 0.0692], ["N", 0.6667, 0.3333, 0.0692], ["N", 0.8333, 0.6667, 0.0692], ["N", 0.8333, 0.1667, 0.0692], ["Ga", 0.0, 0.5, 0.111], ["Ga", 0.1667, 0.8333, 0.111], ["Ga", 0.0, 0.0, 0.111], ["Ga", 0.1667, 0.3333, 0.111], ["Ga", 0.3333, 0.6667, 0.111], ["Ga", 0.3333, 0.1667, 0.111], ["Ga", 0.5, 0.5, 0.111], ["Ga", 0.6667, 0.8333, 0.111], ["Ga", 0.5, 0.0, 0.111], ["Ga", 0.6667, 0.3333, 0.111], ["Ga", 0.8333, 0.6667, 0.111], ["Ga", 0.8333, 0.1667, 0.111], ["N", 0.1667, 0.6667, 0.1247], ["N", 0.3333, 1.0, 0.1247], ["N", 0.1667, 0.1667, 0.1247], ["N", 0.3333, 0.5, 0.1247], ["N", 0.5, 0.8333, 0.1247], ["N", 0.5, 0.3333, 0.1247], ["N", 0.6667, 0.6667, 0.1247], ["N", 0.8333, 1.0, 0.1247], ["N", 0.6667, 0.1667, 0.1247], ["N", 0.8333, 0.5, 0.1247], ["N", 0.0, 0.8333, 0.1247], ["N", 1.0, 0.3333, 0.1247], ["Ga", 0.1667, 0.6667, 0.1665], ["Ga", 0.3333, 1.0, 0.1665], ["Ga", 0.1667, 0.1667, 0.1665], ["Ga", 0.3333, 0.5, 0.1665], ["Ga", 0.5, 0.8333, 0.1665], ["Ga", 0.5, 0.3333, 0.1665], ["Ga", 0.6667, 0.6667, 0.1665], ["Ga", 0.8333, 1.0, 0.1665], ["Ga", 0.6667, 0.1667, 0.1665], ["Ga", 0.8333, 0.5, 0.1665], ["Ga", 0.0, 0.8333, 0.1665], ["Ga", 1.0, 0.3333, 0.1665], ["N", 0.0, 0.5, 0.1802], ["N", 0.1667, 0.8333, 0.1802], ["N", 0.0, 0.0, 0.1802], ["N", 0.1667, 0.3333, 0.1802], ["N", 0.3333, 0.6667, 0.1802], ["N", 0.3333, 0.1667, 0.1802], ["N", 0.5, 0.5, 0.1802], ["N", 0.6667, 0.8333, 0.1802], ["N", 0.5, 0.0, 0.1802], ["N", 0.6667, 0.3333, 0.1802], ["N", 0.8333, 0.6667, 0.1802], ["N", 0.8333, 0.1667, 0.1802], ["Ga", 0.0, 0.5, 0.222], ["Ga", 0.1667, 0.8333, 0.222], ["Ga", 0.0, 0.0, 0.222], ["Ga", 0.1667, 0.3333, 0.222], ["Ga", 0.3333, 0.6667, 0.222], ["Ga", 0.3333, 0.1667, 0.222], ["Ga", 0.5, 0.5, 0.222], ["Ga", 0.6667, 0.8333, 0.222], ["Ga", 0.5, 0.0, 0.222], ["Ga", 0.6667, 0.3333, 0.222], ["Ga", 0.8333, 0.6667, 0.222], ["Ga", 0.8333, 0.1667, 0.222], ["N", 0.1667, 0.6667, 0.2356], ["N", 0.3333, 1.0, 0.2356], ["N", 0.1667, 0.1667, 0.2356], ["N", 0.3333, 0.5, 0.2356], ["N", 0.5, 0.8333, 0.2356], ["N", 0.5, 0.3333, 0.2356], ["N", 0.6667, 0.6667, 0.2356], ["N", 0.8333, 1.0, 0.2356], ["N", 0.6667, 0.1667, 0.2356], ["N", 0.8333, 0.5, 0.2356], ["N", 0.0, 0.8333, 0.2356], ["N", 1.0, 0.3333, 0.2356], ["H", 0.3333, 1.0, 0.2574], ["H", 0.1667, 0.1667, 0.2574], ["H", 0.3333, 0.5, 0.2574], ["H", 0.5, 0.8333, 0.2574], ["H", 0.6667, 0.6667, 0.2574], ["H", 0.6667, 0.1667, 0.2574], ["H", 0.8333, 0.5, 0.2574], ["H", 0.0, 0.8333, 0.2574], ["H", 1.0, 0.3333, 0.2574], ["O", 0.37, 0.6864, 0.9603], ["O", 0.7598, 0.8268, 0.7484], ["Al", 0.4863, 0.3935, 0.7598], ["O", 0.9906, 0.5139, 0.9612], ["O", 0.2974, 0.5473, 0.8993], ["O", 0.9951, 0.9603, 0.7175], ["O", 0.9432, 0.76, 0.7716], ["O", 0.5736, 0.3059, 0.7454], ["Al", 0.3539, 0.7289, 0.8879], ["O", 0.7531, 0.9816, 0.6926], ["O", 0.6054, 0.1486, 0.6922], ["Al", 0.7455, 0.9012, 0.8197], ["Mg", 0.6057, 0.7367, 0.8827], ["Al", 0.6679, 0.6714, 0.6518], ["O", 0.0028, 0.105, 0.8654], ["Al", 0.6129, 0.0357, 0.7789], ["Al", 0.8567, 0.414, 0.8112], ["O", 0.3668, 0.8281, 0.8177], ["Al", 0.9608, 0.2245, 0.8843], ["O", 0.952, 0.1706, 0.7414], ["O", 0.2388, 0.5269, 0.8236], ["O", 0.9342, 0.4354, 0.7367], ["O", 0.9824, 0.8192, 0.8674], ["Al", 0.42, 0.6994, 0.8161], ["O", 0.5229, 0.675, 0.7267], ["O", 0.7087, 0.8387, 0.6379], ["Al", 0.054, 0.2014, 0.9475], ["Al", 0.135, 0.155, 0.6575], ["Al", 0.2239, 0.5865, 0.7626], ["O", 0.6212, 0.5706, 0.759], ["Al", 0.9974, 0.6742, 0.9484], ["O", 0.0498, 0.0469, 0.9593], ["Al", 0.328, 0.4915, 0.6505], ["Al", 0.1706, 0.0008, 0.7115], ["O", 0.5115, 0.363, 0.6929], ["O", 0.2463, 0.6432, 0.7278], ["O", 0.0649, 0.3879, 0.8658], ["Mg", 0.3362, 0.5143, 0.9396], ["O", 0.3689, 0.1497, 0.96], ["Al", 0.9211, 0.5417, 0.7121], ["Al", 0.236, 0.7868, 0.7089], ["O", 0.6984, 0.6642, 0.9076], ["O", 0.256, 0.9441, 0.6877], ["O", 0.3323, 0.3389, 0.7404], ["O", 0.3442, 0.8827, 0.8948], ["O", 0.1952, 0.3536, 0.9622], ["O", 0.4764, 0.0292, 0.6388], ["O", 0.776, 0.6084, 0.6364], ["O", 0.7739, 0.4582, 0.7845], ["Al", 0.4178, 0.0576, 0.8857], ["O", 0.7444, 0.8592, 0.8558], ["O", 0.2073, 0.322, 0.638], ["O", 0.6682, 0.815, 0.9593], ["O", 0.8768, 0.2918, 0.9132], ["O", 0.985, 0.0212, 0.6369], ["O", 0.3896, 0.6458, 0.7779], ["O", 0.0806, 0.2232, 0.9112], ["Al", 0.6581, 0.1266, 0.8385], ["O", 0.1358, 0.4052, 0.7666], ["O", 0.8328, 0.4603, 0.88], ["O", 0.9636, 0.5073, 0.6373], ["O", 0.4984, 0.547, 0.6369], ["Al", 0.9385, 0.9009, 0.7536], ["Al", 0.0082, 0.5155, 0.867], ["O", 0.9418, 0.3236, 0.7992], ["O", 0.3147, 0.3548, 0.8553], ["O", 0.8353, 0.6675, 0.9609], ["O", 0.5686, 0.9114, 0.7528], ["Al", 0.6173, 0.2727, 0.783], ["O", 0.7782, 0.1774, 0.8669], ["O", 0.1907, 0.8248, 0.6354], ["O", 0.5708, 0.19, 0.9029], ["O", 0.0949, 0.0376, 0.7684], ["Mg", 0.5831, 0.9616, 0.7103], ["Al", 0.6386, 0.1532, 0.6552], ["Al", 0.745, 0.285, 0.8908], ["Mg", 0.5368, 0.1603, 0.9445], ["O", 0.9321, 0.9496, 0.8168], ["O", 0.1898, 0.8778, 0.7369], ["Al", 0.1188, 0.3747, 0.8047], ["Mg", 0.1943, 0.1844, 0.8818], ["O", 0.7859, 0.429, 0.688], ["Al", 0.1146, 0.026, 0.806], ["O", 0.4793, 0.0642, 0.8496], ["O", 0.5206, 0.527, 0.9578], ["O", 0.0094, 0.6881, 0.9126], ["O", 0.1411, 0.8301, 0.9613], ["Al", 0.1211, 0.8019, 0.7712], ["O", 0.176, 0.8933, 0.8038], ["O", 0.3319, 0.4858, 0.688], ["O", 0.6898, 0.0253, 0.8129], ["O", 0.1333, 0.6567, 0.7796], ["O", 0.5169, 0.8021, 0.9094], ["O", 0.2616, 0.0613, 0.8974], ["O", 0.4865, 0.0835, 0.7896], ["Al", 0.3049, 0.9832, 0.652], ["O", 0.7108, 0.3132, 0.9603], ["O", 0.1755, 0.6706, 0.8677], ["O", 0.6974, 0.6874, 0.6865], ["Al", 0.3344, 0.2853, 0.8221], ["Al", 0.7946, 0.595, 0.764], ["O", 0.9918, 0.1522, 0.677], ["Al", 0.9162, 0.2997, 0.7583], ["O", 0.268, 0.1129, 0.6388], ["Al", 0.8028, 0.4748, 0.6519], ["O", 0.6743, 0.3123, 0.6373], ["O", 0.073, 0.6597, 0.6924], ["Al", 0.9182, 0.0731, 0.71], ["O", 0.4002, 0.8083, 0.6927], ["Al", 0.8316, 0.0126, 0.657], ["Al", 0.6886, 0.676, 0.7225], ["O", 0.9732, 0.5483, 0.8319], ["Al", 0.2668, 0.4883, 0.8623], ["O", 0.6064, 0.7644, 0.802], ["Al", 0.362, 0.9924, 0.8176], ["O", 0.2738, 0.1062, 0.8285], ["Mg", 0.199, 0.0147, 0.941], ["O", 0.7274, 0.2022, 0.7653], ["O", 0.4344, 0.6766, 0.8558], ["O", 0.1744, 0.2484, 0.8039], ["Al", 0.8743, 0.339, 0.9485], ["O", 0.2772, 0.6081, 0.6379], ["Mg", 0.1355, 0.6488, 0.6543], ["Al", 0.5219, 0.8343, 0.9458], ["O", 0.9059, 0.208, 0.9631], ["Mg", 0.1462, 0.2342, 0.7589], ["Mg", 0.8483, 0.6471, 0.8896], ["Al", 0.5678, 0.7499, 0.7629], ["Al", 0.6191, 0.3071, 0.7074], ["O", 0.223, 0.1687, 0.6931], ["Mg", 0.1646, 0.689, 0.8226], ["Al", 0.3547, 0.3423, 0.7032], ["O", 0.4682, 0.3339, 0.7954], ["O", 0.534, 0.9896, 0.96], ["Mg", 0.1452, 0.825, 0.8867], ["O", 0.7675, 0.1174, 0.639], ["Al", 0.6828, 0.6663, 0.9447], ["Al", 0.3817, 0.6492, 0.7071], ["O", 0.8233, 0.6166, 0.7269], ["O", 0.6897, 0.2786, 0.8207], ["Al", 0.9267, 0.9303, 0.8564]]}, "structure_after_r2scan": {"lattice_angstrom": [[9.567, 5.524, 0.0], [-9.567, 5.524, 0.0], [0.0, 0.0, 46.802]], "sites_fractional": [["Ga", 0.9902, 0.4961, 0.5993], ["Ga", 0.1618, 0.8289, 0.5979], ["Ga", 0.992, 0.9967, 0.599], ["Ga", 0.1629, 0.3276, 0.5993], ["Ga", 0.3219, 0.6598, 0.6], ["Ga", 0.3194, 0.1598, 0.6005], ["Ga", 0.4962, 0.5021, 0.5985], ["Ga", 0.6656, 0.8342, 0.5999], ["Ga", 0.4901, 0.9983, 0.5998], ["Ga", 0.6585, 0.3265, 0.5982], ["Ga", 0.8249, 0.6587, 0.5984], ["Ga", 0.8212, 0.1598, 0.6002], ["N", 0.1583, 0.6602, 0.5849], ["N", 0.3272, 0.9991, 0.5849], ["N", 0.159, 0.1622, 0.5848], ["N", 0.3271, 0.4964, 0.5853], ["N", 0.493, 0.83, 0.5882], ["N", 0.4907, 0.3295, 0.5876], ["N", 0.6626, 0.6666, 0.585], ["N", 0.8273, 0.9994, 0.585], ["N", 0.6581, 0.1609, 0.5851], ["N", 0.8241, 0.4934, 0.5845], ["N", 0.9924, 0.8283, 0.5866], ["N", 0.9931, 0.3278, 0.588], ["Ga", 0.1658, 0.6657, 0.5438], ["Ga", 0.3331, 0.0005, 0.5438], ["Ga", 0.1661, 0.1662, 0.5438], ["Ga", 0.3324, 0.4996, 0.5439], ["Ga", 0.4992, 0.833, 0.545], ["Ga", 0.4983, 0.3325, 0.5446], ["Ga", 0.6665, 0.6671, 0.5437], ["Ga", 0.8327, 0.0002, 0.5439], ["Ga", 0.6658, 0.1657, 0.5438], ["Ga", 0.8325, 0.4994, 0.5435], ["Ga", 0.999, 0.8329, 0.5442], ["Ga", 0.9991, 0.3323, 0.5448], ["N", 0.0, 0.5, 0.5303], ["N", 0.1667, 0.8333, 0.5303], ["N", 0.0, 0.0, 0.5303], ["N", 0.1667, 0.3333, 0.5303], ["N", 0.3333, 0.6667, 0.5303], ["N", 0.3333, 0.1667, 0.5303], ["N", 0.5, 0.5, 0.5303], ["N", 0.6667, 0.8333, 0.5303], ["N", 0.5, 0.0, 0.5303], ["N", 0.6667, 0.3333, 0.5303], ["N", 0.8333, 0.6667, 0.5303], ["N", 0.8333, 0.1667, 0.5303], ["Ga", 0.0, 0.5, 0.4885], ["Ga", 0.1667, 0.8333, 0.4885], ["Ga", 0.0, 0.0, 0.4885], ["Ga", 0.1667, 0.3333, 0.4885], ["Ga", 0.3333, 0.6667, 0.4885], ["Ga", 0.3333, 0.1667, 0.4885], ["Ga", 0.5, 0.5, 0.4885], ["Ga", 0.6667, 0.8333, 0.4885], ["Ga", 0.5, 0.0, 0.4885], ["Ga", 0.6667, 0.3333, 0.4885], ["Ga", 0.8333, 0.6667, 0.4885], ["Ga", 0.8333, 0.1667, 0.4885], ["N", 0.1667, 0.6667, 0.4748], ["N", 0.3333, 1.0, 0.4748], ["N", 0.1667, 0.1667, 0.4748], ["N", 0.3333, 0.5, 0.4748], ["N", 0.5, 0.8333, 0.4748], ["N", 0.5, 0.3333, 0.4748], ["N", 0.6667, 0.6667, 0.4748], ["N", 0.8333, 1.0, 0.4748], ["N", 0.6667, 0.1667, 0.4748], ["N", 0.8333, 0.5, 0.4748], ["N", 0.0, 0.8333, 0.4748], ["N", 1.0, 0.3333, 0.4748], ["Ga", 0.1667, 0.6667, 0.433], ["Ga", 0.3333, 1.0, 0.433], ["Ga", 0.1667, 0.1667, 0.433], ["Ga", 0.3333, 0.5, 0.433], ["Ga", 0.5, 0.8333, 0.433], ["Ga", 0.5, 0.3333, 0.433], ["Ga", 0.6667, 0.6667, 0.433], ["Ga", 0.8333, 1.0, 0.433], ["Ga", 0.6667, 0.1667, 0.433], ["Ga", 0.8333, 0.5, 0.433], ["Ga", 0.0, 0.8333, 0.433], ["Ga", 1.0, 0.3333, 0.433], ["N", 0.0, 0.5, 0.4193], ["N", 0.1667, 0.8333, 0.4193], ["N", 0.0, 0.0, 0.4193], ["N", 0.1667, 0.3333, 0.4193], ["N", 0.3333, 0.6667, 0.4193], ["N", 0.3333, 0.1667, 0.4193], ["N", 0.5, 0.5, 0.4193], ["N", 0.6667, 0.8333, 0.4193], ["N", 0.5, 0.0, 0.4193], ["N", 0.6667, 0.3333, 0.4193], ["N", 0.8333, 0.6667, 0.4193], ["N", 0.8333, 0.1667, 0.4193], ["Ga", 0.0, 0.5, 0.3775], ["Ga", 0.1667, 0.8333, 0.3775], ["Ga", 0.0, 0.0, 0.3775], ["Ga", 0.1667, 0.3333, 0.3775], ["Ga", 0.3333, 0.6667, 0.3775], ["Ga", 0.3333, 0.1667, 0.3775], ["Ga", 0.5, 0.5, 0.3775], ["Ga", 0.6667, 0.8333, 0.3775], ["Ga", 0.5, 0.0, 0.3775], ["Ga", 0.6667, 0.3333, 0.3775], ["Ga", 0.8333, 0.6667, 0.3775], ["Ga", 0.8333, 0.1667, 0.3775], ["N", 0.1667, 0.6667, 0.3638], ["N", 0.3333, 1.0, 0.3638], ["N", 0.1667, 0.1667, 0.3638], ["N", 0.3333, 0.5, 0.3638], ["N", 0.5, 0.8333, 0.3638], ["N", 0.5, 0.3333, 0.3638], ["N", 0.6667, 0.6667, 0.3638], ["N", 0.8333, 1.0, 0.3638], ["N", 0.6667, 0.1667, 0.3638], ["N", 0.8333, 0.5, 0.3638], ["N", 0.0, 0.8333, 0.3638], ["N", 1.0, 0.3333, 0.3638], ["H", 0.3333, 1.0, 0.3421], ["H", 0.1667, 0.1667, 0.3421], ["H", 0.3333, 0.5, 0.3421], ["H", 0.5, 0.8333, 0.3421], ["H", 0.6667, 0.6667, 0.3421], ["H", 0.6667, 0.1667, 0.3421], ["H", 0.8333, 0.5, 0.3421], ["H", 0.0, 0.8333, 0.3421], ["H", 1.0, 0.3333, 0.3421], ["Ga", 0.0076, 0.506, 0.0016], ["Ga", 0.1725, 0.8386, 1.0], ["Ga", 0.0116, 0.0069, 0.9986], ["Ga", 0.1782, 0.3415, 0.0015], ["Ga", 0.3419, 0.6719, 0.9995], ["Ga", 0.3433, 0.1694, 0.9984], ["Ga", 0.5052, 0.5037, 0.9976], ["Ga", 0.6735, 0.8351, 0.9999], ["Ga", 0.5079, 1.0, 0.9999], ["Ga", 0.6772, 0.3364, 0.9996], ["Ga", 0.8369, 0.6705, 0.0016], ["Ga", 0.844, 0.1706, 0.0016], ["N", 0.1745, 0.672, 0.0134], ["N", 0.3409, 0.0012, 0.0136], ["N", 0.1774, 0.1719, 0.0137], ["N", 0.3435, 0.5071, 0.014], ["N", 0.5086, 0.8361, 0.0142], ["N", 0.5094, 0.3386, 0.0121], ["N", 0.6703, 0.6683, 0.0138], ["N", 0.8415, 0.0019, 0.0129], ["N", 0.6743, 0.1681, 0.0139], ["N", 0.8391, 0.5042, 0.0143], ["N", 0.0044, 0.8386, 0.0138], ["N", 0.009, 0.3407, 0.0149], ["Ga", 0.1683, 0.6678, 0.0553], ["Ga", 0.3344, 0.0003, 0.0551], ["Ga", 0.1683, 0.167, 0.0551], ["Ga", 0.3353, 0.5013, 0.0553], ["Ga", 0.501, 0.8338, 0.0554], ["Ga", 0.501, 0.3343, 0.0544], ["Ga", 0.6663, 0.6664, 0.0553], ["Ga", 0.8345, 0.9997, 0.0551], ["Ga", 0.6671, 0.1665, 0.0554], ["Ga", 0.8335, 0.5002, 0.0557], ["Ga", 0.0007, 0.8346, 0.0553], ["Ga", 0.0015, 0.3346, 0.056], ["N", 0.0, 0.5, 0.0692], ["N", 0.1667, 0.8333, 0.0692], ["N", 0.0, 0.0, 0.0692], ["N", 0.1667, 0.3333, 0.0692], ["N", 0.3333, 0.6667, 0.0692], ["N", 0.3333, 0.1667, 0.0692], ["N", 0.5, 0.5, 0.0692], ["N", 0.6667, 0.8333, 0.0692], ["N", 0.5, 0.0, 0.0692], ["N", 0.6667, 0.3333, 0.0692], ["N", 0.8333, 0.6667, 0.0692], ["N", 0.8333, 0.1667, 0.0692], ["Ga", 0.0, 0.5, 0.111], ["Ga", 0.1667, 0.8333, 0.111], ["Ga", 0.0, 0.0, 0.111], ["Ga", 0.1667, 0.3333, 0.111], ["Ga", 0.3333, 0.6667, 0.111], ["Ga", 0.3333, 0.1667, 0.111], ["Ga", 0.5, 0.5, 0.111], ["Ga", 0.6667, 0.8333, 0.111], ["Ga", 0.5, 0.0, 0.111], ["Ga", 0.6667, 0.3333, 0.111], ["Ga", 0.8333, 0.6667, 0.111], ["Ga", 0.8333, 0.1667, 0.111], ["N", 0.1667, 0.6667, 0.1247], ["N", 0.3333, 1.0, 0.1247], ["N", 0.1667, 0.1667, 0.1247], ["N", 0.3333, 0.5, 0.1247], ["N", 0.5, 0.8333, 0.1247], ["N", 0.5, 0.3333, 0.1247], ["N", 0.6667, 0.6667, 0.1247], ["N", 0.8333, 1.0, 0.1247], ["N", 0.6667, 0.1667, 0.1247], ["N", 0.8333, 0.5, 0.1247], ["N", 0.0, 0.8333, 0.1247], ["N", 1.0, 0.3333, 0.1247], ["Ga", 0.1667, 0.6667, 0.1665], ["Ga", 0.3333, 1.0, 0.1665], ["Ga", 0.1667, 0.1667, 0.1665], ["Ga", 0.3333, 0.5, 0.1665], ["Ga", 0.5, 0.8333, 0.1665], ["Ga", 0.5, 0.3333, 0.1665], ["Ga", 0.6667, 0.6667, 0.1665], ["Ga", 0.8333, 1.0, 0.1665], ["Ga", 0.6667, 0.1667, 0.1665], ["Ga", 0.8333, 0.5, 0.1665], ["Ga", 0.0, 0.8333, 0.1665], ["Ga", 1.0, 0.3333, 0.1665], ["N", 0.0, 0.5, 0.1802], ["N", 0.1667, 0.8333, 0.1802], ["N", 0.0, 0.0, 0.1802], ["N", 0.1667, 0.3333, 0.1802], ["N", 0.3333, 0.6667, 0.1802], ["N", 0.3333, 0.1667, 0.1802], ["N", 0.5, 0.5, 0.1802], ["N", 0.6667, 0.8333, 0.1802], ["N", 0.5, 0.0, 0.1802], ["N", 0.6667, 0.3333, 0.1802], ["N", 0.8333, 0.6667, 0.1802], ["N", 0.8333, 0.1667, 0.1802], ["Ga", 0.0, 0.5, 0.222], ["Ga", 0.1667, 0.8333, 0.222], ["Ga", 0.0, 0.0, 0.222], ["Ga", 0.1667, 0.3333, 0.222], ["Ga", 0.3333, 0.6667, 0.222], ["Ga", 0.3333, 0.1667, 0.222], ["Ga", 0.5, 0.5, 0.222], ["Ga", 0.6667, 0.8333, 0.222], ["Ga", 0.5, 0.0, 0.222], ["Ga", 0.6667, 0.3333, 0.222], ["Ga", 0.8333, 0.6667, 0.222], ["Ga", 0.8333, 0.1667, 0.222], ["N", 0.1667, 0.6667, 0.2356], ["N", 0.3333, 1.0, 0.2356], ["N", 0.1667, 0.1667, 0.2356], ["N", 0.3333, 0.5, 0.2356], ["N", 0.5, 0.8333, 0.2356], ["N", 0.5, 0.3333, 0.2356], ["N", 0.6667, 0.6667, 0.2356], ["N", 0.8333, 1.0, 0.2356], ["N", 0.6667, 0.1667, 0.2356], ["N", 0.8333, 0.5, 0.2356], ["N", 0.0, 0.8333, 0.2356], ["N", 1.0, 0.3333, 0.2356], ["H", 0.3333, 1.0, 0.2574], ["H", 0.1667, 0.1667, 0.2574], ["H", 0.3333, 0.5, 0.2574], ["H", 0.5, 0.8333, 0.2574], ["H", 0.6667, 0.6667, 0.2574], ["H", 0.6667, 0.1667, 0.2574], ["H", 0.8333, 0.5, 0.2574], ["H", 0.0, 0.8333, 0.2574], ["H", 1.0, 0.3333, 0.2574], ["O", 0.3662, 0.6875, 0.9607], ["O", 0.758, 0.834, 0.749], ["Al", 0.4842, 0.3998, 0.7605], ["O", 0.9841, 0.5137, 0.9613], ["O", 0.2918, 0.5531, 0.8999], ["O", 0.9931, 0.9656, 0.718], ["O", 0.9415, 0.7664, 0.7723], ["O", 0.571, 0.3114, 0.746], ["Al", 0.3491, 0.7348, 0.8884], ["O", 0.7511, 0.9859, 0.6928], ["O", 0.6057, 0.1538, 0.6928], ["Al", 0.7419, 0.9081, 0.8201], ["Mg", 0.6004, 0.7402, 0.8828], ["Al", 0.6676, 0.673, 0.6528], ["O", 0.997, 0.1111, 0.8656], ["Al", 0.6096, 0.0426, 0.7794], ["Al", 0.8529, 0.4209, 0.8123], ["O", 0.3624, 0.8341, 0.8185], ["Al", 0.9552, 0.2297, 0.8845], ["O", 0.9487, 0.1776, 0.7417], ["O", 0.234, 0.5322, 0.8241], ["O", 0.9324, 0.4427, 0.7375], ["O", 0.9781, 0.8271, 0.8685], ["Al", 0.4166, 0.7061, 0.8167], ["O", 0.5214, 0.6827, 0.7275], ["O", 0.7092, 0.8402, 0.6385], ["Al", 0.0484, 0.2023, 0.9475], ["Al", 0.1345, 0.1581, 0.6582], ["Al", 0.2204, 0.5922, 0.7634], ["O", 0.62, 0.5759, 0.7593], ["Al", 0.9908, 0.6736, 0.9481], ["O", 0.0454, 0.0484, 0.9596], ["Al", 0.3282, 0.4943, 0.6513], ["Al", 0.1676, 0.0039, 0.7119], ["O", 0.5088, 0.3638, 0.693], ["O", 0.244, 0.6476, 0.7284], ["O", 0.0599, 0.3947, 0.8668], ["Mg", 0.3295, 0.5151, 0.9394], ["O", 0.3632, 0.1477, 0.9604], ["Al", 0.9196, 0.5484, 0.7129], ["Al", 0.2342, 0.7911, 0.7096], ["O", 0.6929, 0.6678, 0.9079], ["O", 0.2547, 0.9485, 0.6882], ["O", 0.3307, 0.3441, 0.7409], ["O", 0.3397, 0.8883, 0.8964], ["O", 0.1899, 0.354, 0.9624], ["O", 0.4779, 0.0343, 0.6392], ["O", 0.7768, 0.6114, 0.6372], ["O", 0.7705, 0.4649, 0.7854], ["Al", 0.4118, 0.0618, 0.8861], ["O", 0.7394, 0.8647, 0.8561], ["O", 0.2075, 0.325, 0.6385], ["O", 0.6629, 0.8153, 0.9597], ["O", 0.8695, 0.294, 0.9134], ["O", 0.9853, 0.0246, 0.6373], ["O", 0.3863, 0.6522, 0.7785], ["O", 0.0749, 0.2275, 0.9115], ["Al", 0.6526, 0.132, 0.8389], ["O", 0.1325, 0.4108, 0.7674], ["O", 0.8267, 0.4644, 0.8806], ["O", 0.9658, 0.513, 0.6377], ["O", 0.4982, 0.5493, 0.6374], ["Al", 0.9364, 0.9067, 0.7543], ["Al", 0.0036, 0.5222, 0.868], ["O", 0.9387, 0.3318, 0.7999], ["O", 0.3102, 0.3615, 0.8561], ["O", 0.8293, 0.667, 0.9611], ["O", 0.5653, 0.9178, 0.7534], ["Al", 0.6153, 0.2796, 0.7837], ["O", 0.7727, 0.1821, 0.8672], ["O", 0.1944, 0.8284, 0.6359], ["O", 0.5648, 0.1936, 0.9033], ["O", 0.091, 0.0449, 0.7689], ["Mg", 0.5812, 0.9647, 0.7111], ["Al", 0.6399, 0.1566, 0.6559], ["Al", 0.7386, 0.2888, 0.8909], ["Mg", 0.531, 0.1596, 0.9446], ["O", 0.9284, 0.9569, 0.8173], ["O", 0.1877, 0.8828, 0.7374], ["Al", 0.1144, 0.3796, 0.8054], ["Mg", 0.1886, 0.1891, 0.8819], ["O", 0.7849, 0.4343, 0.6887], ["Al", 0.112, 0.0358, 0.8066], ["O", 0.474, 0.0685, 0.8502], ["O", 0.5158, 0.5286, 0.9582], ["O", 0.0025, 0.6882, 0.9124], ["O", 0.1344, 0.8291, 0.9614], ["Al", 0.1193, 0.8087, 0.772], ["O", 0.1746, 0.9035, 0.8039], ["O", 0.3312, 0.4895, 0.6887], ["O", 0.6855, 0.0316, 0.8133], ["O", 0.1313, 0.6637, 0.7804], ["O", 0.5129, 0.8056, 0.9097], ["O", 0.2555, 0.0654, 0.8978], ["O", 0.4839, 0.0909, 0.7903], ["Al", 0.3061, 0.9874, 0.6528], ["O", 0.7048, 0.3118, 0.961], ["O", 0.1721, 0.6766, 0.8685], ["O", 0.6936, 0.6893, 0.6874], ["Al", 0.331, 0.2925, 0.8229], ["Al", 0.7935, 0.6013, 0.7647], ["O", 0.9904, 0.1545, 0.6775], ["Al", 0.9134, 0.3068, 0.759], ["O", 0.2676, 0.1152, 0.6391], ["Al", 0.8048, 0.4784, 0.6527], ["O", 0.6783, 0.3159, 0.6377], ["O", 0.071, 0.6654, 0.693], ["Al", 0.9158, 0.0785, 0.7106], ["O", 0.397, 0.8109, 0.6929], ["Al", 0.8314, 0.0153, 0.6577], ["Al", 0.6864, 0.6822, 0.7236], ["O", 0.9686, 0.5558, 0.833], ["Al", 0.2615, 0.4944, 0.8628], ["O", 0.6028, 0.7704, 0.8027], ["Al", 0.3577, 0.9981, 0.8181], ["O", 0.2697, 0.1138, 0.8295], ["Mg", 0.1936, 0.0155, 0.941], ["O", 0.725, 0.2088, 0.7659], ["O", 0.4293, 0.6824, 0.8564], ["O", 0.1697, 0.253, 0.8046], ["Al", 0.8676, 0.3386, 0.9487], ["O", 0.2773, 0.61, 0.6382], ["Mg", 0.1377, 0.6528, 0.6554], ["Al", 0.5172, 0.8354, 0.946], ["O", 0.9, 0.208, 0.9632], ["Mg", 0.1439, 0.2412, 0.7593], ["Mg", 0.842, 0.6517, 0.8893], ["Al", 0.5644, 0.7569, 0.7637], ["Al", 0.6179, 0.3117, 0.7082], ["O", 0.222, 0.1717, 0.6934], ["Mg", 0.1613, 0.6928, 0.8234], ["Al", 0.3536, 0.3449, 0.7039], ["O", 0.4646, 0.3416, 0.7961], ["O", 0.5293, 0.9901, 0.9604], ["Mg", 0.1401, 0.8298, 0.8871], ["O", 0.767, 0.1189, 0.6393], ["Al", 0.6773, 0.6675, 0.9448], ["Al", 0.3794, 0.6531, 0.7079], ["O", 0.8228, 0.6238, 0.7275], ["O", 0.6855, 0.2852, 0.8216], ["Al", 0.9217, 0.9366, 0.8568]]}, "definitions": "The barrier for holes is the channel's valence edge less the insulator's, and that for electrons is the insulator's conduction edge less the channel's. By our own rule, the glass's valence edge passes over one filled level for every 20 anions, which in oxides usually puts it 0.2 to 0.7 eV under the highest, and with nitrogen can put it further. Its conduction edge passes over up to as many empty levels that are spread over fewer than ten atoms.", "run_times": ["r²SCAN and HSE06 on the channel's crystal (4 atoms): 11 s on 16 vCPUs (Intel Xeon).", "melt, quench and vibrations of the glass with PET-MAD, 6 runs (120 atoms): 1,024 to 1,135 s each on 4 vCPUs (Intel Xeon).", "r²SCAN relaxation of the glass in the DFT code, 6 runs (120 atoms): 125 to 513 s each on 16 vCPUs (AMD EPYC, Intel Xeon).", "levels of the glass in the DFT code, once with HSE06 and twice with dielectric-dependent PBE0, 6 runs (120 atoms): 179 to 343 s each on 16 vCPUs (AMD EPYC, Intel Xeon).", "melt and quench of the insulator on the channel with PET-MAD, 10 runs (309 atoms): 1,320 to 1,928 s each on 16 vCPUs (AMD EPYC).", "r²SCAN relaxation of the stack in the DFT code, 10 runs (399 atoms): 326 to 770 s each on 16 vCPUs (AMD EPYC, Intel Xeon)."]}